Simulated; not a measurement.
{"formula": "CaIn2O4", "space_group": "Fd-3m", "property": "point defect", "of": {"defect": "Pm on Ca's site"}, "method": {"name": "HSE06 supercell at one k-point, with the atoms held where r²SCAN left them after a search in PBEsol, and corrected for its size, with the 4f electrons of Pm held in the core, as many as Pm³⁺ has", "program": "VASP 6.6.1, with our DFT code for the band gap and the permittivities, and pydefect 0.10.1 for the correction", "known_error": "This sort of defect wasn't checked systematically, but donors' levels deeper than 0.1 eV were 0.3 eV from measured ones on average, and anion vacancies' 0.5 eV; any level at which the 4f shell of Pm gains or loses an electron is missing, and so is any charge that needs one."}, "notes": ["Charges from +1 to −1 were calculated, in a supercell of 84 atoms whose images lie 11.4 Å apart. There, at one mean-value k-point, away from Γ, VASP relaxed nine defect structures with PBEsol, and then, with r²SCAN, the best at each charge that the defect held. A relaxation stops, often at its first step in the second functional, once it is predicted to gain under 4 meV more in the first or 8 meV in the second, and that gain is counted. One that runs out of steps may have up to 50 meV left. The size correction (after Kumagai and Oba) uses a static permittivity of 9.3.", "Only the nearest neighbours are listed, so longer bonds may be left out.", "The remaining notes are on the crystal's structure and ground state.", "The gap in r²SCAN is typically 20 to 30% too narrow, by our tests."], "caution": "Some of these results are doubtful; see the notes after them.", "structure": {"origin_choice": 2, "cell": {"a": 9.28}, "sites": [["Ca", "8a", 0.125, 0.125, 0.125], ["In", "16d", 0.5, 0.5, 0.5], ["O", "32e", 0.264, 0.264, 0.264]], "relaxed_in": "r²SCAN", "starting_structure": "a calculated one from the Materials Project"}, "values": {"host_band_gap_eV": 3.56, "stable_charges": [1, 0], "further_charges_may_be_stable": true, "transition_levels": [{"charges": "+1/0", "above_valence_band_eV": 3.51, "below_conduction_band_eV": 0.05, "kind": "shallow donor"}]}, "ground_state": {"method": "r²SCAN", "program": "our DFT code", "energy_above_hull_meV_per_atom": 16, "magnetic_order": "none"}, "notes_on_the_results": {"notes": ["VASP then ran HSE06 on two of the defect's structures and on the perfect cell, with the atoms held. Those are the states that were stable in r²SCAN or might become so, and the hybrid hasn't tested any other charge. The valence-band top is the perfect cell's highest level, moved by r²SCAN's step from its k-point to the true top, and the gap of 3.6 eV is HSE06's by our DFT code.", "As the Fermi level rises through the gap, the defect's charge goes from +1 to 0. (+1/0) is shallow: no deeper state of its electron was found, and a hydrogen-like model with a calculated band mass of 0.32 free-electron masses binds it by roughly 0.05 eV. No negative state was found to be stable in the gap.", "Counting from the valence-band top, the study from r²SCAN's energies, in the same gap, has (+1/0) shallow, about 0.05 eV from the conduction-band bottom by a hydrogen-like model.", "At a charge of +1, it has 4 O at 2.21 Å, where Ca had 4 O at 2.23 Å.", "In HSE06 some of the charge is in a band at a charge of 0, so that state is left out.", "The 4f electrons of Pm are held in the core, so any band edge, level or trapping that they would bring is left out. At a charge of −1 the extra electrons spread widely from each of the search's usual starting structures that settled in PBEsol, whose conduction band lies too low. So three distorted starting structures were relaxed again at a k-point where that band lies 0.86 eV higher. None gave a settled structure with those electrons localised in the gap. A DX centre isn't ruled out.", "These further numbers aren't settled. A state at a charge of 0 isn't counted, since some of the charge is in a band. If it is counted, then by HSE06's own states, at +1 and 0, (+1/0) lies 0.43 eV inside the conduction band. The energy of so spread an electron depends on the cell. At its one k-point, the perfect crystal's lowest empty level lies 0.72 eV above the conduction-band bottom, and the electron gains up to 0.11 eV by exchange with itself.", "A shallow level's depth isn't the hybrid's own, since the model takes its mass and permittivity from the study in r²SCAN. HSE06 often makes so wide a gap too narrow, by a few tenths of an eV or, in the widest, by over 2 eV, so levels may lie further from one edge or both than is given, and one just inside the true gap may be missed.", "The remaining notes are on the crystal's structure and ground state.", "The crystal lies 16 meV per atom above another structure of this formula, one built by analogy with a form of SrIn₂O₄, in space group Pnma."]}, "run_times": {"this_property": ["Our DFT code, r²SCAN single point (14 atoms, 4×4×4 k-mesh): 6 s on 4 vCPUs (Intel Xeon).", "Our DFT code, HSE06 single point with band energies (14 atoms, 4×4×4 k-mesh, bands at 1 k-point): 21 s on 16 vCPUs (Intel Xeon).", "Our DFT code, r²SCAN single point with band energies (14 atoms, 5×5×5 k-mesh, bands at 4 k-points): 4 s on 4 vCPUs (Intel Xeon 6975P-C).", "Our DFT code, r²SCAN DFPT Γ-point phonons, permittivity and Born charges with their ground state (14 atoms, 4×4×4 k-mesh, further k-points of its own for the field's response): 55 s on 4 vCPUs (Intel Xeon 6975P-C).", "pydefect, finite-size charge corrections, 9 runs: 2 to 4 s each on 4 vCPUs (AMD EPYC), summing to 26 s.", "Its runs, timed or not, include those on the perfect crystal, and the semilocal search for the defect's structures."]}}